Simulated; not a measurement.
{"formula": "La4GaBiO", "space_group": "Cmcm", "property": "a calculation that gave no result", "of": {"calculation": "magnetocrystalline anisotropy", "settings": {"functional": "r2SCAN", "self-consistent": false}}, "method": {"name": "magnetocrystalline anisotropy, for the crystal as relaxed in r²SCAN+rVV10", "program": "dft"}, "notes": ["The remaining notes are on the crystal's structure and ground state.", "r²SCAN+rVV10 can give a metal moments that are too large, or that the real one lacks, and can choose the wrong order."], "caution": "The crystal's structure or ground state is in some doubt; see the notes after the results.", "structure": {"cell": {"a": 6.726, "b": 17.915, "c": 6.695}, "sites": [["La", "4c", 0, 0.0576, 0.25], ["La", "4c", 0, 0.4224, 0.25], ["La", "8d", 0.25, 0.25, 0], ["Ga", "4c", 0, 0.8813, 0.25], ["Bi", "4c", 0, 0.6111, 0.25], ["O", "4c", 0, 0.2911, 0.25]], "relaxed_in": "r²SCAN+rVV10", "starting_structure": "a calculated one from the Alexandria database"}, "ground_state": {"method": "r²SCAN+rVV10", "program": "dft", "energy_above_hull_meV_per_atom": 71, "magnetic_order": "ferromagnetic", "kind_of_order_is_decided_in_this_method": false}, "notes_on_the_results": {"notes": ["The anisotropy is not settled, since the spins' response to spin–orbit coupling could not be solved.", "The remaining notes are on the crystal's structure and ground state.", "The magnetic order is undecided, since the lowest states are too close to rank with confidence."]}, "run_times": {"this_calculation": ["r²SCAN single point with force-theorem magnetic anisotropy, stopped by an error (14 atoms, 162 k-points, spin-polarised): 1.7 min on 16 vCPUs (AMD EPYC)."]}}